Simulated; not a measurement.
{"formula": "BaAgScS3", "space_group": "Pnma", "property": "point defect", "of": {"defect": "F on S's site", "site": ["S", "4c", 0.4097, 0.25, 0.0684]}, "method": {"name": "r²SCAN supercell at one k-point, searched from several starting structures in PBEsol, corrected for its size, and set against HSE06's band edges", "program": "VASP 6.6.1, with our DFT code for the band edges and the permittivity, and pydefect 0.10.1 for the correction"}, "notes": ["Charges from +1 to −1 were calculated, in a supercell of 72 atoms whose images lie 10.1 Å apart. There, at one mean-value k-point, away from Γ, VASP relaxed twelve defect structures with PBEsol, and then, with r²SCAN, the best at each charge that the defect held. A relaxation stops, often at its first step in the second functional, once it is predicted to gain under 4 meV more in the first or 8 meV in the second, and that gain is counted. One that runs out of steps may have up to 50 meV left. The size correction (after Kumagai and Oba) uses a static permittivity of 13 to 20 by axis. Of three sites it is on the one that is lowest at a charge of +1, by 0.35 and 0.43 eV in PBEsol. Its other charges were started only there, and on another site its levels may differ.", "F₂ is taken as no richer than at 1000 K and 1 bar, and all else is at 0 K.", "Only the nearest neighbours are listed, so longer bonds may be left out.", "The remaining notes are on the crystal's structure and ground state.", "r²SCAN puts Cu's and Ag's filled d levels too high, so such a compound's gap is typically 0.6 to 1.1 eV too narrow, and can close."], "caution": "Some of these results are doubtful; see the notes after them.", "structure": {"cell": {"a": 13.721, "b": 4.006, "c": 10.132}, "sites": [["Ag", "4c", 0.0047, 0.25, 0.0959], ["Ba", "4c", 0.2651, 0.25, 0.5464], ["Sc", "4c", 0.4837, 0.25, 0.838], ["S", "4c", 0.1073, 0.25, 0.8612], ["S", "4c", 0.136, 0.25, 0.2666], ["S", "4c", 0.4097, 0.25, 0.0684]], "relaxed_in": "r²SCAN", "starting_structure": "a calculated one from the Open Quantum Materials Database"}, "values": {"host_band_gap_eV": 1.88, "stable_charges": [1, 0], "transition_levels": [{"charges": "+1/0", "above_valence_band_eV": 1.84, "below_conduction_band_eV": 0.04, "kind": "shallow donor"}], "formation_energy_with_fermi_level_at_valence_band_top_eV": {"+1": 0.42, "0": 2.27}, "formation_energy_with_fermi_level_in_mid_gap_eV": 1.36, "growth_for_these_energies": {"favours_the_defect": "most", "chemical_potentials_from_elements_at_0_K_eV": {"F": -4.12, "S": -0.42}, "in_equilibrium_with": ["the phases into which the crystal would decompose, in its place", "elemental Ag", "solid BaAg₂S₂ from our own calculations", "solid BaAgSF from the Materials Project"]}}, "ground_state": {"method": "r²SCAN", "program": "our DFT code", "energy_above_hull_meV_per_atom": 22, "magnetic_order": "none"}, "notes_on_the_results": {"notes": ["Aligned by the mean electrostatic potential, HSE06's valence-band top lies 0.40 eV below r²SCAN's, and its conduction-band bottom 0.23 eV above r²SCAN's, whose gap is 1.26 eV with the supercell's settings. Unless it is said below, a deep level stays put while those edges move, so its depth changes by that edge's shift.", "The level (+1/0) is shallow: no deeper state of its electron was found by a search that began in PBEsol, and a hydrogen-like model with a calculated band mass of 0.8 free-electron masses binds it by roughly 0.037 eV.", "At a charge of +1, it has 1 Sc at 2.09 Å and 2 Ba at 2.82 Å, where S had 3 Sc at 2.55 to 2.66 Å and 2 Ba at 3.13 Å (of which 2 Sc are now 3.31 to 3.34 Å away), and lies 0.6 Å off the site.", "These energies put the crystal 22 meV per atom above its competing phases of other formulas, which is within the functional's error, so it is taken as level with them, which narrows the chemical potentials' range or fixes them.", "At a charge of −1 the extra electrons spread widely from each of the search's usual starting structures that settled in PBEsol, whose conduction band lies too low. So four distorted starting structures were relaxed again at a k-point where that band lies 0.44 eV higher. None gave a settled structure with those electrons localised in the gap. A DX centre isn't ruled out."], "on_the_method": {"known_error": "Twenty donors' levels were 0.15 eV from measured ones on average, but the seven deeper than 0.1 eV were 0.4 off and the worst 1.4; formation energies were 0.5 eV off for Schottky and Frenkel pairs, nearly all in halides, and a like calculation of neutral oxygen vacancies was 0.8 eV off."}}, "run_times": {"this_property": ["Our DFT code, r²SCAN single point (24 atoms, 20 k-points): 15 s on 4 vCPUs (Intel Xeon).", "Our DFT code, HSE06 single point (24 atoms, 32 k-points): 2.3 min on 32 vCPUs (Intel Xeon).", "Our DFT code, r²SCAN single point with band energies (24 atoms, 63 k-points, bands at 4 k-points): 12 s on 16 vCPUs (Intel Xeon).", "Our DFT code, r²SCAN DFPT Γ-point phonons, permittivity and Born charges with their ground state (24 atoms, 48 k-points, further k-points of its own for the field's response): 4.8 min on 16 vCPUs (Intel Xeon).", "pydefect, finite-size charge corrections, 15 runs: 1 to 3 s each on 4 vCPUs (AMD EPYC), summing to 31 s.", "Its runs, timed or not, include those on the perfect crystal, and any on an element, but not those behind its hull of competing phases."]}}